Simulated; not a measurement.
{"formula": "Sc3MoO6", "space_group": "R-3", "property": "refractive index and optical absorption", "method": {"name": "r²SCAN+U by independent particles, moved to HSE06's gap, without excitons, local fields, phonons or spin–orbit coupling", "program": "our DFT code", "known_error": "We have no test on magnets, and in our tests on 54 other crystals with direct gaps over 1.2 eV, it missed the refractive index measured below the gap by 3% on average."}, "notes": ["In a magnet one shift for all transitions is crude, and those within an ion's own shell, which colour many such crystals, are missing.", "The onsets share the error of HSE06's gap. In our one test on a magnet of a 4d or 5d metal HSE06's gap was about 2 eV wider than the measured one, and in 44 magnetic insulators of 3d metals it missed by 0.7 eV on average.", "The remaining notes are on the crystal's structure and ground state.", "The gap in r²SCAN+U may be too narrow, but a U on Mo or W can also open a gap in a crystal that is really a metal.", "r²SCAN+U can choose the wrong magnetic order, or give one to a crystal that really has none.", "In r²SCAN+U, our DFT code puts Mo₂O₃, of which our lists have no measured sample, 0.2 eV per Mo below a mixture of Mo and MoO₂, while VASP, whose U acts on differently defined d orbitals, puts it 0.1 above. So the energy of a reaction in which trivalent Mo changes its valence is unsure by a few tenths of an eV per Mo, which can bear on the energy above the hull."], "caution": "Some of these results are doubtful; see the notes after them.", "values": {"refractive_index_at_long_wavelengths": 2.14, "electronic_permittivity": 4.58, "refractive_index_at_589_nm": 2.21, "refractive_index_at_589_nm_by_polarisation": {"across c": 2.2, "along c": 2.22}, "birefringence_at_long_wavelengths": 0.008, "birefringence_at_589_nm": 0.013, "abbe_number": 22, "onset_of_direct_absorption_at_1_per_μm_eV": 3.32, "onset_above_band_gap_eV": 0.2, "onset_of_direct_absorption_at_10_per_μm_eV": 4.21, "direct_absorption_at_589_nm_per_μm": 0, "efficiency_of_an_ideal_solar_cell_0.5_μm_thick_by_direct_absorption_percent": 2.2}, "structure": {"cell": {"a": 8.915, "c": 10.51}, "sites": [["Sc", "18f", 0.0403, 0.2658, 0.2083], ["Mo", "3a", 0, 0, 0], ["Mo", "3b", 0, 0, 0.5], ["O", "18f", 0.0213, 0.218, 0.4005], ["O", "18f", 0.0272, 0.1875, 0.8674]], "relaxed_in": "r²SCAN+U (U = 2.7 eV on Mo)", "starting_structure": "a calculated one from the Alexandria database"}, "ground_state": {"method": "r²SCAN+U", "program": "our DFT code", "energy_above_hull_meV_per_atom": 18, "magnetic_order": "antiferromagnetic"}, "notes_on_the_results": {"notes": ["Every transition is moved up by 0.08 eV, which makes the least direct gap 3.15 eV, as in HSE06. The band gap in HSE06 is 3.12 eV, and without phonons nothing is absorbed between the two.", "The transition across r²SCAN+U's least direct gap is forbidden or nearly so: its Kane energy 2|p|²/m is under 0.01 eV. The first transition at that point whose mean Kane energy is 1 eV or more lies 2.38 eV higher.", "The polarisations' onsets lie close together: their spread, from where one reaches 1 per μm to where all do, is 0.02 eV.", "Up to 10 eV, the mean ε₂, smoothed, has peaks of 1.3 at 4.4 eV, 6.5 at 6.7 eV and 8.7 at 8.7 eV.", "Sunlight (AM1.5G) offers 1.3 mA/cm² above the band gap of 3.12 eV, of which a film 500 nm thick on a mirror, with no reflection at its front, absorbs 0.9. With only the radiative loss of a perfect absorber with that gap, a film's efficiency would be 2.2%.", "HSE06 can hold up moments and open a false gap in a compound of a 4d or 5d metal that is really a metal, as many ruthenates and molybdates are."]}, "run_times": {"this_property": ["Our DFT code, HSE06 single point with band energies (40 atoms, 16 k-points, bands at 1 k-point, spin-polarised): 3.0 min on 32 vCPUs (Intel Xeon).", "Our DFT code, PBEsol+U single point (40 atoms, 9 k-points, spin-polarised): 15 s on 4 vCPUs (AMD EPYC).", "Our DFT code, HSE06 single point (40 atoms, 16 k-points, spin-polarised): 2.3 min on 16 vCPUs (AMD EPYC).", "Our DFT code, r²SCAN+U single point with independent-particle optics, 2 runs (40 atoms, 108 k-points, spin-polarised): 96 s (1 k-point for the optics, 140 empty bands) and 77 min (189 empty bands) on 16 vCPUs (Intel Xeon).", "Together these used 23 vCPU-hours."]}}